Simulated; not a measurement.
{"formula": "Sc3GaO6", "space_group": "R-3", "property": "orbital make-up of the electronic states", "method": {"name": "r²SCAN, with Löwdin's projections of the states", "program": "our DFT code", "known_error": "In our tests on 61 crystals, our DFT code and VASP agreed within 0.05 eV on a centre and 1 point on a share nine times in ten, but another choice of orbitals often changes a share by 10 to 60% of itself, and typically moves a centre by 0.1 eV, or by 0.3 for an early metal's d and 0.7 for a metal's p."}, "notes": ["Our DFT code projects the states on free atoms' orbitals, made orthogonal by Löwdin's method, and our own script averages over energy, so counts and shares are approximate.", "A shell's centre is the mean energy of the middle 80% of its filled states, over all its element's atoms, and its marks are the means around their 10% and 90% points. Its count includes its share of the bonds, so a formally empty shell has one too.", "What a shell has below the lowest energy that is counted, as in the 2s bands of N, O and F, is left out, so its count can be short.", "Energies are from the valence-band top, and states are counted down to −12 eV, or −17 for Ga 4s. A shell may have gaps between its marks, so its centre is a mean and needn't be a level. Weight in a distant band can pull a mark far out, and the centre too.", "The shares of the highest filled and the lowest empty state are means over any states that are degenerate with them. Those within 0.3 eV can differ, since a flatter band nearby can outweigh that state.", "The rest of the states lies in shells that aren't named, such as most elements' outer s, or in no orbital, as between the atoms. Most metals' empty p shells aren't projected on, so their neighbours' counts and shares take in part of that weight.", "The d shell of Sc is wide enough to take in part of the neighbours' states, so its weight in the filled states can be too high.", "The remaining notes are on the crystal's structure and ground state.", "The gap in r²SCAN is typically 20 to 30% too narrow, by our tests."], "caution": "The crystal's structure or ground state is in some doubt; see the notes after the results.", "structure": {"cell": {"a": 8.772, "c": 10.228}, "sites": [["Sc", "18f", 0.0421, 0.2674, 0.2057], ["Ga", "3a", 0, 0, 0], ["Ga", "3b", 0, 0, 0.5], ["O", "18f", 0.0253, 0.2076, 0.4006], ["O", "18f", 0.0272, 0.1867, 0.8791]], "relaxed_in": "r²SCAN", "starting_structure": "a calculated one from the Alexandria database"}, "values": {"filled_shells": {"Sc 3d": {"electrons_per_atom": 1.2, "centre_eV": -2.17, "lower_mark_eV": -3.9, "upper_mark_eV": -0.7}, "Ga 4s": {"electrons_per_atom": 0.5, "centre_eV": -5.28, "lower_mark_eV": -5.6, "upper_mark_eV": -3.6}, "Ga 4p": {"electrons_per_atom": 0.7, "centre_eV": -3.33, "lower_mark_eV": -3.9, "upper_mark_eV": -1.8}, "O 2p": {"electrons_per_atom": 5.0, "centre_eV": -1.75, "lower_mark_eV": -3.8, "upper_mark_eV": -0.4}}, "shares_within_0.3_eV_of_the_valence_band_top_percent": {"O 2p": 94, "Sc 3d": 3, "the rest": 2}, "shares_within_0.3_eV_of_the_conduction_band_bottom_percent": {"Sc 3d": 86, "Ga 4s": 5, "O 2p": 5, "the rest": 3}, "shares_of_the_highest_filled_state_percent": {"O 2p": 96, "Sc 3d": 1, "the rest": 3}, "shares_of_the_lowest_empty_state_percent": {"Sc 3d": 83, "Ga 4s": 9, "O 2p": 2, "the rest": 7}}, "ground_state": {"method": "r²SCAN", "program": "our DFT code", "energy_above_hull_meV_per_atom": 11, "magnetic_order": "none"}, "notes_on_the_results": {"notes": ["The remaining notes are on the crystal's structure and ground state.", "Learned potentials relaxed some other structures of this formula and put them higher, and DFT didn't calculate them, so one may still be lower."]}, "run_times": {"this_property": ["Our DFT code, r²SCAN single point with density of states (20 atoms, 4×4×4 k-mesh, 9×9×9 k-mesh for the density of states): 14 s on 16 vCPUs (AMD EPYC)."]}}